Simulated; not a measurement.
{"formula": "Ba4RhAg2", "space_group": "C2/m", "property": "optical response and colour of a metal", "method": {"name": "r²SCAN", "program": "dft", "known_error": "In our tests on 21 metals, its reflectance near 633 nm missed the measured one by 4 percentage points in the median, but by 19 to 28 in copper, TiN and AuAl₂, and in an earlier test by 38 in VN."}, "notes": ["The spectrum is that of independent particles, without local fields or spin–orbit coupling. The free electrons' damping isn't calculated, but taken as 0.1 eV. The transitions between bands are smeared by 0.1 eV, and their lifetimes, which would smooth peaks and dips, are left out.", "A reflectance is a flat surface's at normal incidence, and the colour is that of its mirror reflection in daylight. They and ε are means over polarisations. The film is free-standing and has that mean ε, and the sunlight is AM1.5G. The sphere is far smaller than the wavelength, and a value for a range is a mean over photon energy. The dip is the lowest clear local minimum from 390 to 750 nm, and its place is only rough.", "r²SCAN puts the filled d bands of Ag too high, so any transitions from them begin too low, in a true metal by some tenths of an eV.", "The lowest plasmon is taken as the first energy at which ε₁ rises through zero with an ε₂ under 2, or under 5 if that zero is sharp. The strongest peak of energy loss can lie far higher."], "values": {"unscreened_plasma_energy_of_free_electrons_eV": 2.2, "least_unscreened_plasma_energy_over_polarisations_eV": 1.81, "polarisation_of_plasmon_and_onset": "in the direction in which the crystal conducts best", "lowest_plasmon_eV": 4.73, "interband_onset_eV": null, "width_of_clear_window_above_plasmon_eV": 0.0, "reflectance_percent": {"450 nm": 50, "550 nm": 48, "633 nm": 48, "650 nm": 48}, "permittivity_at_633_nm": {"ε1": -0.67, "ε2": 14}, "dip_in_reflectance": {"wavelength_nm": 420, "reflectance_percent": 47}, "interband_ε2": {"0.5 eV": 36, "0.75 eV": 23, "1 eV": 21, "1.25 eV": 20, "1.5 eV": 18, "2 eV": 13, "3 eV": 8.0, "5 eV": 2.5}, "plasmonic_quality_−ε1/ε2_at_633_nm": 0.05, "colour_CIELAB": {"L*": 75, "a*": 0, "b*": 0, "C*": 0}, "sunlight_absorbed_by_an_opaque_piece_percent": 49, "daylight_through_a_10_nm_film_percent": 35, "width_of_hyperbolic_range_eV": 0.0, "absorption_of_a_small_sphere_in_water_um2_per_um3": {"400 to 700 nm": 25, "700 to 1350 nm": 7.5}, "mean_interband_ε2_from_800_to_2500_nm": 22}, "structure": {"cell": {"a": 16.801, "b": 4.72, "c": 6.996, "beta": 101.66}, "sites": [["Ba", "4i", 0.1474, 0, 0.8167], ["Ba", "4i", 0.4192, 0, 0.7409], ["Rh", "2a", 0, 0, 0], ["Ag", "4i", 0.2394, 0, 0.3791]], "relaxed_in": "r²SCAN", "starting_structure": "a calculated one from the Alexandria database"}, "ground_state": {"method": "r²SCAN", "program": "dft", "energy_above_hull_meV_per_atom": 33, "magnetic_order": "none"}, "notes_on_the_results": {"notes": ["The free electrons' plasma energy is 2.20 eV (2.4 at 23° from c, 2.4 along b and 1.8 at 35° from a). The plasmon is given for light polarised in the direction in which the crystal conducts best. That polarisation's ε₁ first rises through zero at 0.67 eV, but with an ε₂ of 26 that is too damped to count as a plasmon. The lowest zero that is sharp, or has little loss, is the plasmon at 4.73 eV.", "Up to 8 eV, the mean ε₂ of the transitions between bands has a local peak of 3.3 at 5.7 eV. For light polarised in the direction in which the crystal conducts best, the ε₂ of the transitions between bands is already over 1 at 0.3 eV, the lowest energy that is looked at, so no onset is given. It is over 1 at the plasmon, so no clear window, in which it would stay under 1, opens there.", "At 633 nm, by axis, ε is −3.2 + 15i along b, 0.35 + 14i along c and 0.82 + 13i perpendicular to the bc plane. Depending on the polarisation, the reflectance runs from 45 to 53%, a contrast of 9 points by the unrounded values.", "Between 0.5 and 5 eV, a small sphere of it in water absorbs with its most prominent peak at 3.96 eV, where its cross-section for each volume is 130 μm² per μm³ and ε is −2.3 + 2.4i for the polarisation that absorbs most. The sphere's plasmon needs ε₁ near −3.5 and a small ε₂.", "From 1.18 eV to 2.35 eV, ε₁ is negative for one polarisation and positive for another, and that is the widest of several such stretches. But to count as hyperbolic it has to be larger in size than ε₂ in both, and no such range is 0.05 eV wide. Within that stretch it comes nearest at 1.64 eV, where ε is −3.8 + 18i along b and 3.2 + 15i at 37° from a."]}, "run_times": {"this_property": ["r²SCAN single point with independent-particle optics (7 atoms, 240 k-points, 120-point k-mesh for the optics, 145 bands, k·p interpolation between the k-points): 93 s on 4 vCPUs (AMD EPYC)."]}}